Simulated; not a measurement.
{"formula": "Pm2O3", "space_group": "Ia-3", "property": "elastic stiffness", "method": {"name": "r²SCAN, from the stresses under strains of about 1% with the atoms relaxed, at 0 K", "program": "our DFT code", "known_error": "In our tests of r²SCAN on semiconductors and insulators without moments, the bulk modulus was typically 6% from the measured one (167 crystals), and the shear modulus 4%, mostly too high (57)."}, "notes": ["The constants are the independent ones, in Voigt's notation.", "The first three moduli are a polycrystal's, as Hill's means of Reuss's and Voigt's bounds, and they give the sound speeds and the Debye temperature. The hydrostatic bulk modulus is a single crystal's, in the limit of zero pressure. The minimum conductivity is Cahill's estimate of what vibrations alone would carry in the same solid fully disordered, at high temperature, and isn't the crystal's.", "An elastically stable crystal can still have unstable vibrations.", "With 4f held in the core, any softening from those electrons' order or their response to a strain is left out. In our tests on 19 such crystals of trivalent lanthanides, eight of them elements, the bulk modulus was typically 4% from the measured one.", "The remaining notes are on the crystal's structure and ground state.", "Pm is calculated as trivalent, with its 4f electrons held in the core, so their moment and levels are left out. Its PAW file is pslibrary's, regenerated with an added f projector that was set by agreement with VASP.", "The gap in r²SCAN is usually too narrow, but the 4f levels that are left out, above all Pr's and Tb's, can really lie inside a wide gap, and make the real one narrower still."], "structure": {"cell": {"a": 11.032}, "sites": [["Pm", "8a", 0, 0, 0], ["Pm", "24d", 0.2811, 0, 0.25], ["O", "48e", 0.1001, 0.1407, 0.6288]], "relaxed_in": "r²SCAN", "starting_structure": "a calculated one from the Materials Project"}, "values": {"bulk_modulus_GPa": 137, "shear_modulus_GPa": 55.0, "young_modulus_GPa": 146, "poisson_ratio": 0.32, "elastically_stable": true, "elastic_constants_GPa": {"C11": 197, "C12": 108, "C44": 63.4}, "density_g_per_cm3": 6.68, "hydrostatic_bulk_modulus_GPa": 137, "bulk_modulus_bounds_GPa": [137, 137], "shear_modulus_bounds_GPa": [54.2, 55.9], "universal_anisotropy_index": 0.15, "bulk_over_shear_modulus": 2.49, "young_moduli_along_x_y_z_GPa": [121, 121, 121], "linear_compressibilities_along_x_y_z_per_TPa": [2.43, 2.43, 2.43], "longitudinal_sound_speed_km_per_s": 5.61, "transverse_sound_speed_km_per_s": 2.87, "mean_sound_speed_km_per_s": 3.21, "debye_temperature_K": 374, "minimum_lattice_thermal_conductivity_W_per_m_K": 0.96}, "measured": ["Measured: density 6.85 g/cm³ (C-form (cubic)).", "Measured: density 6.765 g/cm³ (cubic)."], "ground_state": {"method": "r²SCAN", "program": "our DFT code", "energy_above_hull_meV_per_atom": 0, "magnetic_order_without_4f_moments": "none"}, "run_times": {"this_property": ["Our DFT code, r²SCAN relaxation in a fixed cell for the elastic constants, 3 runs (40 atoms, 3×3×3 k-mesh): from 41 s (3 steps) to 99 s (4 steps) on 4 vCPUs (Intel Xeon), summing to 3.7 min."]}}